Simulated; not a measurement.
{"formula": "Ta2O5", "space_group": "C2/c", "property": "point defect", "of": {"defect": "Zr on Ta's site"}, "method": {"name": "HSE06 supercell at one k-point, with the atoms relaxed from where r²SCAN left them after a search in PBEsol, and corrected for its size, with r²SCAN's changes of energy in a larger supercell of 168 atoms", "program": "VASP 6.6.1, with our DFT code for the band gap and the permittivities, and pydefect 0.10.1 for the correction", "known_error": "Only two deep acceptors' levels were checked, which were 0.06 and 0.13 eV deeper than measured; it binds localised holes less deeply than our study in r²SCAN, by up to 2 eV in the widest gaps; those tests had no larger supercell and no relaxation in the hybrid. This method failed a later check on impurities of many sorts, though it would have passed without the cases in Ge. It missed 11 of 52 measured levels, and we allowed at most a fifth. With each missed one put at a band edge, it was off by 17% of the gap on average, and a guess of mid-gap by 24%. That leaves out 54 more, which it hadn't settled or hadn't been run for. Of the 33 in hosts other than Ge it missed 2, and was off by 9%, against that guess's 24%."}, "notes": ["Charges from +1 to −1 were calculated, in a supercell of 70 atoms whose images lie 9.7 Å apart. There, at one mean-value k-point, away from Γ, VASP relaxed 28 defect structures with PBEsol, and then, with r²SCAN, the best at each charge that the defect held. A relaxation stops, often at its first step in the second functional, once it is predicted to gain under 4 meV more in the first or 8 meV in the second, and that gain is counted. One that runs out of steps may have up to 50 meV left. The size correction (after Kumagai and Oba) uses a static permittivity of 20 to 47 by axis.", "Where Zr has a partly filled d or f shell, its levels are less sure, since its starting structures and spins come from semilocal functionals, and a hybrid too can misplace such a shell.", "This Zr has no valence electron left to give once the defect's charge is −1, so at +1 the further holes are on the host's atoms. Only the nearest neighbours are listed, so longer bonds may be left out.", "In such a compound of Ta, HSE06's gap may be too wide as well as too narrow, and the levels' depths err with it.", "The remaining notes are on the crystal's structure and ground state.", "In a wide-gap oxide of Ti, V, Nb, Ta, Mo or W, the gap in r²SCAN is typically 0 to 15% below the measured edge of absorption, by our tests."], "caution": "Some of these results are doubtful; see the notes after them.", "values": {"host_band_gap_eV": 4.7, "stable_charges": [1, -1], "transition_levels": [{"charges": "+1/-1", "above_valence_band_eV": 0.92, "below_conduction_band_eV": 3.78}]}, "structure": {"cell": {"a": 12.82, "b": 4.867, "c": 5.534, "beta": 103.83}, "sites": [["Ta", "8f", 0.1403, 0.2463, 0.2653], ["O", "4e", 0, 0.1032, 0.25], ["O", "8f", 0.1103, 0.4452, 0.975], ["O", "8f", 0.2049, 0.0707, 0.6276]], "relaxed_in": "r²SCAN", "starting_structure": "a calculated one from the Open Quantum Materials Database"}, "ground_state": {"method": "r²SCAN", "program": "our DFT code", "energy_above_hull_meV_per_atom": 0, "magnetic_order": "none"}, "notes_on_the_results": {"notes": ["VASP then relaxed the perfect cell and three of the defect's structures in HSE06, on the same lattice. The perfect cell's atoms moved by up to 0.04 Å, which gained 0.08 eV, and the defect's structures were given the same moves beforehand. The valence-band top is the perfect cell's highest level, moved by r²SCAN's step from its k-point to the true top. The gap of 4.70 eV is HSE06's by our DFT code on r²SCAN's structure, plus the 0.01 eV by which relaxing widened it at the cell's k-point. These values leave out spin–orbit coupling, which narrows the ground state's gap by 0.04 eV.", "With r²SCAN, VASP also relaxed the states that are stable or nearly so in a larger supercell, of 168 atoms whose images lie 12.8 Å apart, and corrected them likewise. That changed their energies by +0.07 eV at +1, −0.02 eV at 0 and +0.01 eV at −1. HSE06 wasn't run in that cell, and its energies at those charges are given the same changes.", "As the Fermi level rises through the gap, the defect's charge goes from +1 to −1. (+1/−1) lies 0.92 eV above the valence-band top and 3.78 eV below the conduction-band bottom. It takes more than one electron at once (negative U), and there the charge 0 lies 0.11 eV higher.", "Counting from the valence-band top, the study from r²SCAN's energies, in HSE06's gap of 4.69 eV on r²SCAN's structure, has (+1/0) at 0.79 eV; (0/−1) at 0.83 eV. That study's energy at a charge of 0 isn't plain r²SCAN's, whose self-interaction tends to spread a carrier. The trapped hole's energy is taken from its orbital, as calculated in the same structure without that carrier.", "At a charge of −1, it has 6 O at 1.94 to 2.22 Å, where Ta had 6 O at 1.83 to 2.15 Å. At a charge of +1, it has 6 O at 1.95 to 2.27 Å, where Ta had 6 O at 1.83 to 2.15 Å, and lies 0.3 Å off the site, and one O atom has moved 0.7 Å off its site, and two O have formed a bond of 1.48 Å.", "The defect's own relaxation in HSE06 gained 0.02 eV at +1, 0.02 eV at 0 and 0.01 eV at −1. With self-interaction taken out, the study in r²SCAN traps a hole 0.83 eV from the valence-band top, at a charge of 0. Methods can differ by half an eV or more on such a carrier, even on one structure.", "The following capture's numbers are only for information, and aren't settled, since one of its two states isn't counted as stable. At a charge of 0 the defect can capture an electron from the conduction-band bottom, which frees 3.89 eV. The atoms then move, by 3.4 amu^½ Å in mass-weighted distance, and give 1.62 eV to phonons, so the emission peaks at 2.27 eV. Of that relaxation, 0.36 eV is the correction for the cell's size, mostly for the ions' polarisation beyond it. The motion and its forces are only those within the cell. By the forces that set off that motion, the phonons' mean energy is 54 meV, and so the Huang–Rhys factor is 30. That makes the band 0.70 eV wide at half its height in the cold, and 0.79 eV at 300 K. The two states' parabolas cross 0.80 eV up, which is the classical barrier to capture without light. Any error in HSE06's gap passes into these energies. This capture is at the level (0/−1), 0.81 eV above the valence-band top and 3.89 eV below the conduction-band bottom. That isn't among the levels above, since the state at a charge of 0 misses being stable by 0.11 eV where it comes nearest. In that state, with one unpaired electron and 72% of the atoms' spin on one O, it has 6 O at 1.97 to 2.22 Å, where Ta had 6 O at 1.83 to 2.15 Å.", "The functionals r²SCAN and HSE06 agree that this defect can turn positive (a donor level) or negative (an acceptor level), but not on its charges: in r²SCAN it is stable at a charge of +1, 0 and −1; in HSE06 at +1 and −1. A level counts here however deep it is, and needn't dope the crystal. No level has a value in two of them. These results aren't independent: the hybrid starts from r²SCAN's structures and spins and tries no other charge, and r²SCAN takes HSE06's band edges. The defect wasn't calculated in DD-RSH-CAM.", "Across a series of dopants on Ta's site in this crystal, r²SCAN, HSE06 and DD-RSH-CAM mostly agree on the trend of the levels that all three give as values. Among 12 dopants, 37 pairs of those levels have the same charges and lie at least 5% of the gap apart in some functional, and all three put 31 of these pairs in the same order. That leaves out any level that one of them doesn't settle, on which they may agree less. On whether a dopant can turn positive, negative, both or neither anywhere in the gap, they agree for 11 of the 12 whose stable charges all three give."]}, "run_times": {"this_property": ["Our DFT code, r²SCAN single point (14 atoms, 60 k-points): 4 s on 4 vCPUs (AMD EPYC).", "Our DFT code, HSE06 single point with band energies (14 atoms, 36 k-points, bands at 7 k-points): 61 s on 16 vCPUs (AMD EPYC).", "Our DFT code, r²SCAN single point with band energies (14 atoms, 120 k-points, bands at 4 k-points): 8 s on 4 vCPUs (AMD EPYC).", "Our DFT code, r²SCAN DFPT Γ-point phonons, permittivity and Born charges with their ground state (14 atoms, 60 k-points, further k-points of its own for the field's response): 23 s on 16 vCPUs (AMD EPYC).", "pydefect, finite-size charge corrections, 42 runs: 1 to 4 s each on 4 vCPUs, summing to 1.7 min.", "Its runs, timed or not, include those on the perfect crystal, and the semilocal search for the defect's structures."]}}